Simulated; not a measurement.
{"formula": "ZnFeP2O7", "space_group": "P2_1/c", "property": "refractive index and optical absorption", "method": {"name": "r²SCAN+U by independent particles, moved to HSE06's gap, without excitons, local fields, phonons or spin–orbit coupling", "program": "dft", "known_error": "We have no test on magnets, and in our tests on 54 other crystals with direct gaps over 1.2 eV, it missed the refractive index measured below the gap by 3% on average."}, "notes": ["In a magnet one shift for all transitions is crude, and those within an ion's own shell, which colour many such crystals, are missing.", "The onsets share the error of HSE06's gap. In our tests on 44 magnetic insulators of 3d metals, HSE06 missed the measured gap, mostly an edge of absorption, by 0.7 eV on average, and was usually too wide.", "The remaining notes are on the crystal's structure and ground state.", "In our tests on oxides, the gap in r²SCAN with a U missed measured ones by 0.5 eV on average, and was about as often too wide as too narrow.", "r²SCAN+U can choose the wrong magnetic order, or give one to a crystal that really has none."], "values": {"refractive_index_at_long_wavelengths": 1.71, "electronic_permittivity": 2.93, "refractive_index_at_589_nm": 1.73, "refractive_index_at_589_nm_by_polarisation": {"at 38° from c": 1.71, "at 16° from a": 1.74, "along b": 1.74}, "birefringence_at_long_wavelengths": 0.032, "birefringence_at_589_nm": 0.034, "abbe_number": 61, "onset_of_direct_absorption_at_1_per_μm_eV": 4.36, "onset_above_band_gap_eV": 0.4, "onset_of_direct_absorption_at_10_per_μm_eV": 6.92, "direct_absorption_at_589_nm_per_μm": 0, "efficiency_of_an_ideal_solar_cell_0.5_μm_thick_by_direct_absorption_percent": 0.0}, "structure": {"cell": {"a": 7.001, "b": 8.431, "c": 9.014, "beta": 112.34}, "sites": [["Zn", "4e", 0.1968, 0.0587, 0.3166], ["Fe", "4e", 0.2655, 0.0669, 0.8901], ["P", "4e", 0.0317, 0.7236, 0.969], ["P", "4e", 0.4373, 0.7355, 0.2571], ["O", "4e", 0.0126, 0.0901, 0.6532], ["O", "4e", 0.0493, 0.6149, 0.3978], ["O", "4e", 0.1249, 0.2312, 0.4505], ["O", "4e", 0.2485, 0.6749, 0.1005], ["O", "4e", 0.3806, 0.2394, 0.2966], ["O", "4e", 0.3872, 0.6052, 0.8067], ["O", "4e", 0.4661, 0.6061, 0.3821]], "relaxed_in": "r²SCAN+U (U = 2.5 eV on Fe)", "starting_structure": "a calculated one from the Materials Project"}, "ground_state": {"method": "r²SCAN+U", "program": "dft", "energy_above_hull_meV_per_atom": 2, "magnetic_order": "antiferromagnetic"}, "notes_on_the_results": {"notes": ["Every transition is moved up by 0.69 eV, which makes the least direct gap 4.00 eV, as in HSE06. The band gap in HSE06 is 3.96 eV, and without phonons nothing is absorbed between the two.", "The transition across r²SCAN+U's least direct gap, at Γ, is forbidden or nearly so: its Kane energy 2|p|²/m is under 0.01 eV. No transition at that point up to 3.0 eV higher has a mean Kane energy of 1 eV.", "Direct absorption that is under 1 per μm, but can still matter in a thick piece, begins at the least direct gap of 4.00 eV.", "Some polarisation reaches 1 per μm at 4.33 eV, and each has done so by 5.63 eV. But they don't all reach it at once until 5.91 eV."]}, "run_times": {"this_property": ["HSE06 single point with band energies (44 atoms, 12 k-points, bands at 6 k-points, spin-polarised): 2.3 min on 16 vCPUs (AMD EPYC).", "r²SCAN+U single point with independent-particle optics (44 atoms, 72 k-points, 294 bands, k·p interpolation between the k-points, spin-polarised): 3.5 min on 16 vCPUs (AMD EPYC).", "r²SCAN+U single point with independent-particle optics (44 atoms, 72 k-points, 1 k-point for the optics, 84 empty bands, spin-polarised): 3.6 min on 16 vCPUs (AMD EPYC).", "Together these used 2.5 vCPU-hours."]}}